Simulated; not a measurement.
{"formula": "CaAg5F8", "space_group": "I-4", "property": "electric field gradients and quadrupole couplings", "method": {"name": "r²SCAN", "program": "dft", "known_error": "In our tests on 74 crystals, none a known magnet or with a U, 83 quadrupole couplings lay typically 10% from the measured ones, but small ones can be far off, and in four salts with nearly degenerate d orbitals Fe's Mössbauer splittings were mostly 1.6 to 3 times too large."}, "notes": ["The gradients are for atoms at rest. Vzz is the tensor's principal value of largest size. A coupling is the size of eQVzz/h, for the isotope's tabulated quadrupole moment Q (Stone, IAEA, INDC(NDS)-0833, 2021). A site's number counts its element's sites in the structure's order.", "The gradients are those of the magnetic state, whose order, uneven filling of the orbitals or slight distortion can give a site a gradient or an asymmetry that the structure's symmetry forbids. Where it makes a site's atoms differ, the largest is given. An NQR line leaves out the hyperfine field of that order, which would split it.", "The remaining notes are on the crystal's structure and ground state.", "r²SCAN can choose the wrong magnetic order, or give one to a crystal that really has none."], "caution": "The crystal's structure or ground state is in some doubt; see the notes after the results.", "values": {"sites": {"Ag1": {"Vzz_1e21_V_per_m2": -7.59, "asymmetry": 0.0}, "Ag2": {"Vzz_1e21_V_per_m2": -5.77, "asymmetry": 0.7}, "Ca": {"Vzz_1e21_V_per_m2": 2.99, "asymmetry": 0.0, "Vzz_axis": "along c", "isotope": "43Ca", "quadrupole_coupling_size_MHz": 2.95, "highest_NQR_line_MHz": 0.632}, "F1": {"Vzz_1e21_V_per_m2": 7.85, "asymmetry": 0.45}, "F2": {"Vzz_1e21_V_per_m2": 3.16, "asymmetry": 0.43}}}, "structure": {"cell": {"a": 6.947, "c": 7.835}, "sites": [["Ag", "2a", 0, 0, 0], ["Ag", "8g", 0.0818, 0.2582, 0.6423], ["Ca", "2c", 0, 0.5, 0.25], ["F", "8g", 0.0436, 0.3045, 0.9871], ["F", "8g", 0.0668, 0.1935, 0.3204]], "relaxed_in": "r²SCAN", "starting_structure": "a calculated one from the Alexandria database"}, "ground_state": {"method": "r²SCAN", "program": "dft", "energy_above_hull_meV_per_atom": 20, "magnetic_order": "ferromagnetic", "kind_of_order_is_decided_in_this_method": false}, "notes_on_the_results": {"notes": ["The remaining notes are on the crystal's structure and ground state.", "The magnetic order is undecided, since the lowest states are too close to rank with confidence.", "Without a U, the gap in r²SCAN of a compound with moments on an open d shell can be several times too narrow."]}, "run_times": {"this_property": ["r²SCAN single point with electric field gradients (14 atoms, 192 k-points, spin-polarised): 17 s on 16 vCPUs (AMD EPYC)."]}}